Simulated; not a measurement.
{"series": "Capture at the (0/-1) level of v_C in 4H-SiC, alone and with a neighbouring defect", "what_changes": "the neighbour", "about": "These values are gathered from the members' own records, and the series may have further members that aren't given here. A pair of members is compared in the methods that have both. The methods disagree on it if two put it in opposite orders, each by more than any stated margin, and it's otherwise too close to tell if one is within that margin. Signs are counted likewise. A percentage is null where the mean size is within the margin. Agreement between methods doesn't show that they're right.", "quantities": [{"quantity": "the level above the valence band, in eV", "methods_and_checks": ["DFT, in supercells of 120 to 224 sites, with the screened hybrid HSE06, r²SCAN with 1/ε∞ of exact exchange (DD-r²SCAN), the middle-range hybrid HISS and plain r²SCAN. Each has its own band edges and its own curves, along the line between the two charges' minima. A small v is a vacancy. HSE06's levels passed their lab check, missing 55 measured ones, mostly in Si, Ge and GaN, by 0.13 eV on average (10% of the gap), while HISS's and r²SCAN's failed it. HSE06's differences within a host missed by 0.14 eV, nearly their own mean size, its only three in oxides were about 0.4 eV too shallow, and no gate oxide or silicon nitride was checked."], "members": [{"member": "v_C", "note": "It lies on the quasi-cubic site of C. -1 is never the stable charge. Its own record has further notes.", "HSE06": 2.76, "DD-r²SCAN": 2.83, "HISS": 3.14, "r²SCAN": 2.27}, {"member": "v_C–v_C", "note": "It lies on the quasi-cubic site of C and the quasi-cubic site of C.", "HISS": 2.73, "r²SCAN": 1.94}, {"member": "v_C–v_Si", "note": "It lies on the hexagonal site of Si and the quasi-cubic site of C. Its own record has further notes.", "HSE06": 2.0, "DD-r²SCAN": 2.16, "r²SCAN": 1.62}, {"member": "v_C–H_i", "note": "It lies on the quasi-cubic site of C.", "HSE06": 2.6, "DD-r²SCAN": 2.82, "r²SCAN": 2.23}, {"member": "B_C–v_C", "note": "It lies on the quasi-cubic site of C and the quasi-cubic site of C. Its own record has further notes.", "HSE06": 1.98, "r²SCAN": 1.69}, {"member": "B_Si–v_C", "note": "It lies on the hexagonal site of C and the quasi-cubic site of Si.", "HSE06": 2.66, "DD-r²SCAN": 2.89, "HISS": 3.1, "r²SCAN": 2.31}, {"member": "N_C–v_C", "note": "It lies on the hexagonal site of C and the quasi-cubic site of C.", "HSE06": 2.1, "DD-r²SCAN": 2.26, "HISS": 2.43, "r²SCAN": 1.73}, {"member": "O_C–v_C", "note": "It lies on the hexagonal site of C and the quasi-cubic site of C. Its own record has further notes.", "HSE06": 2.97, "DD-r²SCAN": 3.09, "HISS": 3.4}, {"member": "F_C–v_C", "note": "It lies on the quasi-cubic site of C and the quasi-cubic site of C. Its own record has further notes.", "DD-r²SCAN": 2.41, "HISS": 2.65, "r²SCAN": 1.84}, {"member": "Mg_Si–v_C", "note": "It lies on the hexagonal site of C and the quasi-cubic site of Si.", "HSE06": 2.26, "DD-r²SCAN": 2.35, "HISS": 2.58, "r²SCAN": 1.83}, {"member": "Al_Si–v_C", "note": "It lies on the hexagonal site of C and the quasi-cubic site of Si. Its own record has further notes.", "HSE06": 2.42, "DD-r²SCAN": 2.66, "HISS": 2.84, "r²SCAN": 2.09}, {"member": "Si_C–v_C", "note": "It lies on the hexagonal site of C and the quasi-cubic site of C.", "HSE06": 2.75, "DD-r²SCAN": 2.83, "HISS": 3.13, "r²SCAN": 2.28}, {"member": "P_C–v_C", "note": "It lies on the hexagonal site of C and the hexagonal site of C. 0 is never the stable charge. Its own record has further notes.", "HSE06": 2.19, "DD-r²SCAN": 2.32, "r²SCAN": 1.78}, {"member": "P_Si–v_C", "note": "It lies on the hexagonal site of Si and the quasi-cubic site of C.", "HSE06": 2.39, "DD-r²SCAN": 2.59, "HISS": 2.8, "r²SCAN": 2.02}, {"member": "Cl_C–v_C", "note": "It lies on the hexagonal site of C and the hexagonal site of C. Its own record has further notes.", "HSE06": 2.82, "DD-r²SCAN": 3.01, "HISS": 3.23, "r²SCAN": 2.41}, {"member": "Sc_Si–v_C", "note": "It lies on the hexagonal site of C and the quasi-cubic site of Si. Its own record has further notes.", "HSE06": 2.03, "DD-r²SCAN": 2.24, "HISS": 2.4, "r²SCAN": 1.7}, {"member": "Ti_Si–v_C", "note": "It lies on the hexagonal site of C and the quasi-cubic site of Si. Its own record has further notes.", "HSE06": 1.91, "DD-r²SCAN": 2.01, "HISS": 2.15, "r²SCAN": 1.55}, {"member": "V_Si–v_C", "note": "It lies on the hexagonal site of C and the hexagonal site of Si. Its own record has further notes.", "HSE06": 1.69, "DD-r²SCAN": 1.89, "HISS": 2.1, "r²SCAN": 1.27}, {"member": "Ga_Si–v_C", "note": "It lies on the hexagonal site of Si and the quasi-cubic site of C. Its own record has further notes.", "HSE06": 2.45, "DD-r²SCAN": 2.67, "HISS": 2.85, "r²SCAN": 2.1}, {"member": "Ge_Si–v_C", "note": "It lies on the hexagonal site of Si and the quasi-cubic site of C. Its own record has further notes.", "HSE06": 2.68, "DD-r²SCAN": 2.76, "HISS": 3.05}, {"member": "As_Si–v_C", "note": "It lies on the hexagonal site of Si and the quasi-cubic site of C.", "HSE06": 2.4, "DD-r²SCAN": 2.6, "HISS": 2.82, "r²SCAN": 2.03}]}, {"quantity": "the mean of the two charges' relaxation energies, in eV", "methods_and_checks": ["DFT, in supercells of 120 to 224 sites, with the screened hybrid HSE06, r²SCAN with 1/ε∞ of exact exchange (DD-r²SCAN), the middle-range hybrid HISS and plain r²SCAN. Each has its own band edges and its own curves, along the line between the two charges' minima. A small v is a vacancy. These missed their lab check: 20 in HSE06, mostly in GaN, were too large by 0.17 eV on average (53% of their mean), as an offset and not a factor, though changes within a host were good to 28%."], "members": [{"member": "v_C", "note": "It lies on the quasi-cubic site of C. -1 is never the stable charge. Its own record has further notes.", "HSE06": 0.61, "DD-r²SCAN": 0.67, "HISS": 0.68, "r²SCAN": 0.62}, {"member": "v_C–v_C", "note": "It lies on the quasi-cubic site of C and the quasi-cubic site of C.", "HSE06": 0.45, "HISS": 0.52, "r²SCAN": 0.41}, {"member": "v_C–v_Si", "note": "It lies on the hexagonal site of Si and the quasi-cubic site of C. Its own record has further notes.", "HSE06": 0.34, "DD-r²SCAN": 0.36, "HISS": 0.41}, {"member": "v_C–H_i", "note": "It lies on the quasi-cubic site of C.", "HSE06": 0.44, "DD-r²SCAN": 0.46, "r²SCAN": 0.44}, {"member": "B_C–v_C", "note": "It lies on the quasi-cubic site of C and the quasi-cubic site of C. Its own record has further notes.", "HSE06": 0.68, "DD-r²SCAN": 0.72, "HISS": 0.78}, {"member": "B_Si–v_C", "note": "It lies on the hexagonal site of C and the quasi-cubic site of Si.", "HSE06": 0.44}, {"member": "N_C–v_C", "note": "It lies on the hexagonal site of C and the quasi-cubic site of C.", "HSE06": 0.49, "DD-r²SCAN": 0.52}, {"member": "O_C–v_C", "note": "It lies on the hexagonal site of C and the quasi-cubic site of C. Its own record has further notes.", "HSE06": 0.35, "HISS": 0.4}, {"member": "F_C–v_C", "note": "It lies on the quasi-cubic site of C and the quasi-cubic site of C. Its own record has further notes.", "HSE06": 0.62, "DD-r²SCAN": 0.67, "HISS": 0.74}, {"member": "Mg_Si–v_C", "note": "It lies on the hexagonal site of C and the quasi-cubic site of Si.", "HSE06": 0.45, "HISS": 0.51}, {"member": "Al_Si–v_C", "note": "It lies on the hexagonal site of C and the quasi-cubic site of Si. Its own record has further notes.", "DD-r²SCAN": 0.55}, {"member": "Si_C–v_C", "note": "It lies on the hexagonal site of C and the quasi-cubic site of C.", "HSE06": 0.51, "DD-r²SCAN": 0.54}, {"member": "P_C–v_C", "note": "It lies on the hexagonal site of C and the hexagonal site of C. 0 is never the stable charge. Its own record has further notes.", "DD-r²SCAN": 0.69, "HISS": 0.77, "r²SCAN": 0.62}, {"member": "P_Si–v_C", "note": "It lies on the hexagonal site of Si and the quasi-cubic site of C.", "HSE06": 0.54, "DD-r²SCAN": 0.58, "HISS": 0.63, "r²SCAN": 0.52}, {"member": "Cl_C–v_C", "note": "It lies on the hexagonal site of C and the hexagonal site of C. Its own record has further notes.", "HSE06": 0.48, "DD-r²SCAN": 0.52, "r²SCAN": 0.44}, {"member": "Sc_Si–v_C", "note": "It lies on the hexagonal site of C and the quasi-cubic site of Si. Its own record has further notes.", "r²SCAN": 0.4}, {"member": "Ti_Si–v_C", "note": "It lies on the hexagonal site of C and the quasi-cubic site of Si. Its own record has further notes.", "DD-r²SCAN": 0.48, "HISS": 0.52}, {"member": "V_Si–v_C", "note": "It lies on the hexagonal site of C and the hexagonal site of Si. Its own record has further notes.", "HSE06": 0.62, "DD-r²SCAN": 0.64, "HISS": 0.58, "r²SCAN": 0.49}, {"member": "Ga_Si–v_C", "note": "It lies on the hexagonal site of Si and the quasi-cubic site of C. Its own record has further notes.", "HSE06": 0.61, "DD-r²SCAN": 0.64, "HISS": 0.69, "r²SCAN": 0.58}, {"member": "Ge_Si–v_C", "note": "It lies on the hexagonal site of Si and the quasi-cubic site of C. Its own record has further notes.", "r²SCAN": 0.51}, {"member": "As_Si–v_C", "note": "It lies on the hexagonal site of Si and the quasi-cubic site of C.", "HISS": 0.62, "r²SCAN": 0.51}]}, {"quantity": "the classical barrier to capturing an electron, in eV, where the level is in the gap and the curves give one under 2.5", "methods_and_checks": ["DFT, in supercells of 120 to 224 sites, with the screened hybrid HSE06, r²SCAN with 1/ε∞ of exact exchange (DD-r²SCAN), the middle-range hybrid HISS and plain r²SCAN. Each has its own band edges and its own curves, along the line between the two charges' minima. A small v is a vacancy. These missed their lab check: half of 16 in HSE06 were 0.12 to 2.3 eV where the measured activation energy is under 0.09, so a high one doesn't show that the real capture is slow."], "members": [{"member": "v_C", "note": "It lies on the quasi-cubic site of C. -1 is never the stable charge. Its own record has further notes. HSE06's, DD-r²SCAN's, HISS's and r²SCAN's rest on an extended curve.", "HSE06": 0.02, "DD-r²SCAN": 0.0, "HISS": 0.0, "r²SCAN": 0.03}, {"member": "v_C–v_C", "note": "It lies on the quasi-cubic site of C and the quasi-cubic site of C. HSE06's, DD-r²SCAN's, HISS's and r²SCAN's rest on an extended curve.", "HSE06": 0.09, "r²SCAN": 0.06}, {"member": "v_C–v_Si", "note": "It lies on the hexagonal site of Si and the quasi-cubic site of C. Its own record has further notes. HSE06's, DD-r²SCAN's, HISS's and r²SCAN's rest on an extended curve."}, {"member": "v_C–H_i", "note": "It lies on the quasi-cubic site of C.", "HSE06": 0.01, "DD-r²SCAN": 0.05, "r²SCAN": 0.0}, {"member": "B_C–v_C", "note": "It lies on the quasi-cubic site of C and the quasi-cubic site of C. Its own record has further notes.", "r²SCAN": 0.03}, {"member": "B_Si–v_C", "note": "It lies on the hexagonal site of C and the quasi-cubic site of Si.", "HSE06": 0.01, "DD-r²SCAN": 0.06, "HISS": 0.03, "r²SCAN": 0.0}, {"member": "N_C–v_C", "note": "It lies on the hexagonal site of C and the quasi-cubic site of C.", "r²SCAN": 0.07}, {"member": "O_C–v_C", "note": "It lies on the hexagonal site of C and the quasi-cubic site of C. Its own record has further notes. DD-r²SCAN's rests on an extended curve.", "HSE06": 0.02, "DD-r²SCAN": 0.0, "HISS": 0.01, "r²SCAN": 0.04}, {"member": "F_C–v_C", "note": "It lies on the quasi-cubic site of C and the quasi-cubic site of C. Its own record has further notes. HSE06's is not found, as the level stops moving."}, {"member": "Mg_Si–v_C", "note": "It lies on the hexagonal site of C and the quasi-cubic site of Si. DD-r²SCAN's, HISS's and r²SCAN's rest on an extended curve."}, {"member": "Al_Si–v_C", "note": "It lies on the hexagonal site of C and the quasi-cubic site of Si. Its own record has further notes.", "HSE06": 0.05, "HISS": 0.08, "r²SCAN": 0.01}, {"member": "Si_C–v_C", "note": "It lies on the hexagonal site of C and the quasi-cubic site of C. DD-r²SCAN's rests on an extended curve.", "HSE06": 0.01, "DD-r²SCAN": 0.01, "HISS": 0.0, "r²SCAN": 0.01}, {"member": "P_C–v_C", "note": "It lies on the hexagonal site of C and the hexagonal site of C. 0 is never the stable charge. Its own record has further notes.", "HSE06": 0.04, "HISS": 0.09, "r²SCAN": 0.01}, {"member": "P_Si–v_C", "note": "It lies on the hexagonal site of Si and the quasi-cubic site of C.", "HSE06": 0.03, "HISS": 0.07, "r²SCAN": 0.0}, {"member": "Cl_C–v_C", "note": "It lies on the hexagonal site of C and the hexagonal site of C. Its own record has further notes.", "HSE06": 0.01, "DD-r²SCAN": 0.0, "HISS": 0.0, "r²SCAN": 0.03}, {"member": "Sc_Si–v_C", "note": "It lies on the hexagonal site of C and the quasi-cubic site of Si. Its own record has further notes. r²SCAN's rests on an extended curve."}, {"member": "Ti_Si–v_C", "note": "It lies on the hexagonal site of C and the quasi-cubic site of Si. Its own record has further notes. HSE06's, DD-r²SCAN's, HISS's and r²SCAN's rest on an extended curve."}, {"member": "V_Si–v_C", "note": "It lies on the hexagonal site of C and the hexagonal site of Si. Its own record has further notes."}, {"member": "Ga_Si–v_C", "note": "It lies on the hexagonal site of Si and the quasi-cubic site of C. Its own record has further notes.", "HSE06": 0.01, "DD-r²SCAN": 0.03, "HISS": 0.02, "r²SCAN": 0.0}, {"member": "Ge_Si–v_C", "note": "It lies on the hexagonal site of Si and the quasi-cubic site of C. Its own record has further notes. DD-r²SCAN's and HISS's rest on an extended curve.", "HSE06": 0.0, "DD-r²SCAN": 0.02, "HISS": 0.0, "r²SCAN": 0.0}, {"member": "As_Si–v_C", "note": "It lies on the hexagonal site of Si and the quasi-cubic site of C.", "HSE06": 0.07, "r²SCAN": 0.01}]}, {"quantity": "the classical barrier to capturing a hole, in eV, where the level is in the gap and the curves give one under 2.5", "methods_and_checks": ["DFT, in supercells of 120 to 224 sites, with the screened hybrid HSE06, r²SCAN with 1/ε∞ of exact exchange (DD-r²SCAN), the middle-range hybrid HISS and plain r²SCAN. Each has its own band edges and its own curves, along the line between the two charges' minima. A small v is a vacancy. These missed their lab check: half of 16 in HSE06 were 0.12 to 2.3 eV where the measured activation energy is under 0.09, so a high one doesn't show that the real capture is slow."], "members": [{"member": "v_C", "note": "It lies on the quasi-cubic site of C. -1 is never the stable charge. Its own record has further notes. HSE06's rests on an extended curve."}, {"member": "v_C–v_C", "note": "It lies on the quasi-cubic site of C and the quasi-cubic site of C. HSE06's is over 2.5."}, {"member": "v_C–v_Si", "note": "It lies on the hexagonal site of Si and the quasi-cubic site of C. Its own record has further notes. HSE06's is over 2.5."}, {"member": "v_C–H_i", "note": "It lies on the quasi-cubic site of C. HSE06's is over 2.5. r²SCAN's rests on an extended curve."}, {"member": "B_C–v_C", "note": "It lies on the quasi-cubic site of C and the quasi-cubic site of C. Its own record has further notes. HSE06's, DD-r²SCAN's, HISS's and r²SCAN's rest on an extended curve."}, {"member": "B_Si–v_C", "note": "It lies on the hexagonal site of C and the quasi-cubic site of Si. HSE06's is over 2.5. r²SCAN's rests on an extended curve."}, {"member": "N_C–v_C", "note": "It lies on the hexagonal site of C and the quasi-cubic site of C. HSE06's is not found, as too few points count. r²SCAN's rests on an extended curve."}, {"member": "O_C–v_C", "note": "It lies on the hexagonal site of C and the quasi-cubic site of C. Its own record has further notes. HSE06's is over 1.3."}, {"member": "F_C–v_C", "note": "It lies on the quasi-cubic site of C and the quasi-cubic site of C. Its own record has further notes. HSE06's is 0.3 to 0.6, by where the extension begins. r²SCAN's rests on an extended curve."}, {"member": "Mg_Si–v_C", "note": "It lies on the hexagonal site of C and the quasi-cubic site of Si."}, {"member": "Al_Si–v_C", "note": "It lies on the hexagonal site of C and the quasi-cubic site of Si. Its own record has further notes. HISS's and r²SCAN's rest on an extended curve."}, {"member": "Si_C–v_C", "note": "It lies on the hexagonal site of C and the quasi-cubic site of C. HSE06's rests on an extended curve."}, {"member": "P_C–v_C", "note": "It lies on the hexagonal site of C and the hexagonal site of C. 0 is never the stable charge. Its own record has further notes. HSE06's is 1.8 to over 2.5, by where the extension begins. DD-r²SCAN's and r²SCAN's rest on an extended curve. In HSE06 the range of the hole's barrier includes an extension from a point at which two orbitals seem to mix, which tends to be too high."}, {"member": "P_Si–v_C", "note": "It lies on the hexagonal site of Si and the quasi-cubic site of C. HSE06's is not found, as too few points count."}, {"member": "Cl_C–v_C", "note": "It lies on the hexagonal site of C and the hexagonal site of C. Its own record has further notes. HSE06's is over 2.5. r²SCAN's rests on an extended curve."}, {"member": "Sc_Si–v_C", "note": "It lies on the hexagonal site of C and the quasi-cubic site of Si. Its own record has further notes. r²SCAN's rests on an extended curve."}, {"member": "Ti_Si–v_C", "note": "It lies on the hexagonal site of C and the quasi-cubic site of Si. Its own record has further notes. HSE06's is not found, as too few points count."}, {"member": "V_Si–v_C", "note": "It lies on the hexagonal site of C and the hexagonal site of Si. Its own record has further notes. HSE06's, DD-r²SCAN's, HISS's and r²SCAN's rest on an extended curve."}, {"member": "Ga_Si–v_C", "note": "It lies on the hexagonal site of Si and the quasi-cubic site of C. Its own record has further notes. r²SCAN's rests on an extended curve."}, {"member": "Ge_Si–v_C", "note": "It lies on the hexagonal site of Si and the quasi-cubic site of C. Its own record has further notes. HSE06's and DD-r²SCAN's rest on an extended curve."}, {"member": "As_Si–v_C", "note": "It lies on the hexagonal site of Si and the quasi-cubic site of C. HSE06's is over 2.5."}]}]}